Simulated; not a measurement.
{"formula": "WC", "space_group": "P-6m2", "property": "relaxed structure and ground state", "method": {"name": "PBE+D3", "program": "dft", "in_general": "The crystal is relaxed with density functional theory in a plane-wave PAW code, using PBE+D3, with spin. That is PBE, a GGA functional, with the D3(BJ) correction for dispersion forces. DFT starts from a learned potential's guess (PET-MAD or PET-OMat) where that lies near the starting structure, and from the starting structure too where the guess goes far. A few collinear magnetic orders are tried wherever a moment survives, and the relaxation keeps the starting symmetry unless such an order lowers it. All this is at 0 K, for perfectly ordered crystals, without zero-point energy, spin–orbit coupling or a Hubbard U."}, "structure": {"cell": {"a": 2.902, "c": 2.832}, "sites": [["W", "1a", 0, 0, 0], ["C", "1d", "1/3", "2/3", 0.5]], "relaxed_in": "PBE+D3", "starting_structure": "a measured one from the Crystallography Open Database", "before_relaxation": {"space_group": "P-6m2", "cell": {"a": 2.906, "c": 2.838}, "sites": [["W", "1a", 0, 0, 0], ["C", "1d", "1/3", "2/3", 0.5]]}}, "values": {"volume_Å3_per_atom": 10.33, "density_g_per_cm3": 15.74, "formation_energy_eV_per_atom": -0.189, "band_gap_eV": 0.0, "magnetic_order": "none"}, "measured": ["Measured at 300 K: a = 2.906 Å and c = 2.838 Å (Litasov et al., Journal of Applied Physics, 2010; COD 1501516). The relaxed volume is 0.5% smaller."], "notes_on_the_results": {"notes": ["Relaxed WC: space group P-6m2, 2 atoms in the primitive cell, 10.33 Å³ per atom, 15.74 g/cm³", "Neighbours: W has 6 C at 2.19 Å and 8 W (2 at 2.83 and 6 at 2.90 Å) [WC₆ trigonal prism]. C has 6 W at 2.19 Å.", "Formation energy: −0.189 eV per atom, from bcc W (space group Im-3m) and graphite (space group P6_3/mmc).", "Magnetism: no moments. No lower state came from starting with parallel spins.", "Band gap (PBE+D3): none, so it is a metal. Its electrons could fill whole bands, but these overlap the next by at least 1.27 eV. The density of states at the Fermi level, averaged over about 0.1 eV, is 0.15 per eV per atom."]}, "run_times": {"this_calculation": ["PBE+D3 single point, 4 runs (2 atoms): from 2 s (8×8×8 k-mesh, spin-polarised) to 17 s (15×15×15 k-mesh, spin-polarised, light settings) on 4 vCPUs (Intel Xeon), summing to 32 s.", "PBE+D3 relaxation, 2 runs (2 atoms): 43 s (5,202 k-points, 6 steps) and 71 s (23×23×23 k-mesh, 4 steps) on 4 vCPUs (Intel Xeon).", "PBE+D3 single point with band energies (2 atoms, 14×14×14 k-mesh, bands at 696 k-points): 10 s on 4 vCPUs (Intel Xeon).", "s-dftd3, D3 dispersion energies at several volumes (2 atoms): 2 s on 4 vCPUs (AMD EPYC).", "Together these used 11 vCPU-minutes."]}}